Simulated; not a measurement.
{"formula": "Pt2Si", "space_group": "I4/mmm", "property": "a structure, formation energy and energy above competing phases from up to four learned potentials", "method": {"name": "a look by learned potentials, starting from the crystal as relaxed in r²SCAN", "program": "UPET 0.3.1; MACE 0.3.16; ASE 3.30", "run_in": "the learned potential PET-MAD", "as_run": ["Learned potentials relaxed the crystal again, with its symmetry kept, so the structure and all values here come from their relaxations and not from DFT's. They give no moments and no gap. This is PET-MAD's structure."], "in_general": "Up to four learned potentials, and not DFT, relax the crystal, its elements and its likeliest competing phases: PET-MAD 1.6 and PET-OMATPES, which learned r²SCAN, and PET-OMat and MACE-MPA-0, which learned PBE. The first that suits it gives the values. None has dispersion or tells magnetic orders apart. For nine in ten dense, nonmagnetic crystals, volume was within 1% of r²SCAN's, and energy above competing phases within 25 meV per atom. ASE relaxes each structure, and our own scripts compare their energies. A gas is taken as a solid, with a fixed correction to r²SCAN's gas in the potentials that learned that functional."}, "notes": ["potential | learned from | space group | volume (Å³ per atom) | formation energy (eV per atom) | height above the lowest mixture (meV per atom)", "Fixed settings of the potentials' relaxations of a crystal and its competing phases, unless a run says otherwise: BFGS moves the atoms and the cell together, in steps of up to 0.15 Å, until the forces are under 0.003 eV/Å or ten energies in a row lie within 0.04 meV per atom. It stops after 300 steps, or fewer in a cell of over 20 atoms, and has then settled only if its energy moved by under 2 meV per atom in the last fifth of those steps."], "values": {"volume_in_a_learned_potential_at_its_own_relaxed_structure_in_Å³_per_atom": 15.45, "formation_energy_in_a_learned_potential_at_its_own_relaxed_structures_in_eV_per_atom": -0.755, "energy_above_competing_phases_in_a_learned_potential_at_its_own_relaxed_structures_in_meV_per_atom": -84}, "structure": {"cell": {"a": 3.945, "c": 5.952}, "sites": [["Pt", "4d", 0, 0.5, 0.25], ["Si", "2a", 0, 0, 0]], "relaxed_in": "r²SCAN", "starting_structure": "a measured one from the Crystallography Open Database"}, "notes_on_the_results": {"notes": ["Learned potentials relaxed the crystal again, with its symmetry kept, so the structure and all values here come from their relaxations and not from DFT's. They give no moments and no gap. This is PET-MAD's structure.", "Relaxed Pt₂Si: space group I4/mmm, 3 atoms in the primitive cell, 15.45 Å³ per atom, 14.98 g/cm³", "{\"group\": \"I4/mmm\", \"cell\": {\"a\": 3.972, \"c\": 5.876}, \"sites\": [[\"Pt\", \"4d\", 0, 0.5, 0.25], [\"Si\", \"2a\", 0, 0, 0]]}", "Neighbours: Pt has 4 Si at 2.47 Å and 6 Pt (4 at 2.81 and 2 at 2.94 Å). Si has 8 Pt at 2.47 Å [cube]. The shortest Si–Si distance is 3.97 Å.", "PET-MAD | r²SCAN | I4/mmm | 15.45 | −0.755 | −84", "PET-OMATPES | r²SCAN | I4/mmm | 15.58 | −0.754 | −59", "PET-OMat | PBE | I4/mmm | 15.74 | −0.715 | −63", "MACE-MPA-0 | PBE | Fm-3m | 15.61 | −0.729 | −88", "Each potential's energies are on its own scale. It relaxed the elements too, and the listed phases that were likeliest to compete: 6 compounds of other formulas. In PET-MAD the energy above these competing phases is −84 meV per atom, which is the height above the mixture.", "In PET-MAD, the lowest mixture is 58% Pt₅Si₂ (from our own calculations, space group I4/m) and 42% Pt₃Si₂ (structure by analogy, space group Cmcm), by atoms. In PET-OMATPES, it is 72% Pt₅Si₂ (from our own calculations, space group I4/m) and 28% Pt₆Si₅ (from the Materials Project, space group P2_1/m), by atoms. In PET-OMat and MACE-MPA-0, it is 58% Pt₅Si₂ (from our own calculations, space group I4/m) and 42% Pt₃Si₂ (structure by analogy, space group Pnma), by atoms.", "Relaxing the crystal took 7 steps in PET-MAD, 6 steps in PET-OMATPES (from PET-MAD's result), 3 steps in PET-OMat and 8 steps in MACE-MPA-0."]}, "run_times": {"this_calculation": ["The learned potentials MACE-MPA-0, PET-MAD, PET-OMat and PET-OMATPES, relaxation in each, 11 runs: from 12 s (3 atoms) to 38 s (22 atoms) on 4 vCPUs, summing to 4.8 min."]}}